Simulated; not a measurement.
{"what": "The passage of one Zr atom through monolayer 1H-WS₂ with no defect.", "series": ["Metals through monolayer 1H-WS₂ with no defect (the metal changes)", "Zr through openings in monolayer 1H-WS₂ (the opening changes)", "Zr through sheets with no defect (the sheet changes)"], "method": "Plane-wave PAW DFT in our DFT code, with a smooth cutoff about 330 eV, Gaussian smearing of 0.01 eV, a dipole correction and a search for lower electronic states at each minimum and top. Structures, and every value that names no other method, are from r²SCAN+rVV10 on Γ alone, at its own lattice constant. The values of HSE06+rVV10, rev-vdW-DF2, RPBE are single points at those structures, and not their own minima or saddles. HSE06's rVV10 has our DFT code's own fitted damping. RPBE has no dispersion. Each value under energies includes the change that r²SCAN+rVV10 gave on a Γ-centred 3×3 k-mesh. The periodic cell is neutral, with one guest, and the sheet free-standing, with no substrate, metal film or field. Energies are static, with no zero-point or thermal terms, and with collinear spin and no spin–orbit coupling.", "search": "The learned potential PET-MAD-S 1.6 proposed the structures: it dropped the atom on up to ten spots of each face (or of one, where they're alike) and put it at 16 random places in the sheet, all within 2.4 Å of the cell's middle, and relaxed 11 ways through, of which 1 had its minima relaxed in DFT. The minima and tops given here were then relaxed in r²SCAN+rVV10, with every atom free and the cell fixed, the tops by a climbing elastic band. The atom was also dropped on any of the usual sites that those lacked in r²SCAN+rVV10 itself. The path is the lowest over all those hops, which may be joined through copies by symmetry. Hops that looked far lower than the highest weren't climbed. No path was tried on which the atom stays behind in place of one of the sheet's, so a lower route may exist.", "lab_check": "The barriers are unchecked, as we found no measured one for a metal's passage through a known opening. Against related measurements, mostly on supported sheets or bulk crystals, r²SCAN+rVV10 missed two of our marks. Taking a top under the free atom's energy plus 0.3 eV as passable, it gave 4 of 5 reported outcomes (3 of them inferred with DFT's help), but not the only one that was blocked, Au at bilayer silica. For K on graphene it gave a binding 46% (0.46 eV) stronger, and a height just over 7% lower, than those on graphite, against marks of 25% and 7%. It met our marks on 6 bond lengths in graphene's holes (1.2% off on average; 4 are EXAFS fits of N-doped carbon powders) and on adatoms' sites and magnetism (5 of 6 right, but not Co's site).", "known_errors": "The search can miss a lower path or minimum. A second one, with other random starts and twice the effort, moved 5 of 58 random cases' barriers by over 0.1 eV: one down by 0.4 eV (53%), and four up by 8 to 14%. Another learned potential led DFT to a barrier over 0.1 eV lower in 2 of 27 (by 4 to 5%), and to such a deeper minimum in 1 of 28 (by 7% of its binding). Cells about twice as large moved 10 barriers by 0.05 eV on average (1.5% of their mean, but 45% of the smallest), and their binding energies by up to 7%, though the cases that depend most on the k-mesh weren't among them. In 4 cases VASP, on the same structures, differed by up to 0.02 eV in the barrier (at most 8%) and up to 0.13 eV in the binding energy (29% of that one).", "definitions": "A minimum counts if the guest has pulled none of the sheet's atoms from its place, or else only where no other was found. A landing is the lowest such one that an atom dropped from that side relaxed into, which can lie within the sheet, or at which the proposed paths stopped at over 2.1 Å from the middle on that side, if the way from there has the same top. A barrier is the path's top over that landing, so it leaves out the energy to get away again afterwards. The binding energy is the free atom's and the empty sheet's, less that of the deepest minimum that counts, which needn't lie on the path. A height is over the sheet's middle plane, as that lies about the atom. The solid metal is hcp Zr.", "empty_sheet": {"cell": "W27S54", "unstrained_lattice_constant_A": 3.17, "faces_are_alike": true, "widest_straight_channel_radius_to_the_nuclei_A": 1.83, "cell_moment_muB": {"r²SCAN+rVV10": 0.0, "HSE06+rVV10": 0.0, "rev-vdW-DF2": 0.0, "RPBE": 0.0}, "highest_filled_and_lowest_empty_level_from_the_upper_vacuum_eV": {"r²SCAN+rVV10": [-5.95, -3.98], "HSE06+rVV10": [-6.19, -3.83]}}, "free_atom_moment_muB": {"r²SCAN+rVV10": 4.0, "HSE06+rVV10": 4.0, "rev-vdW-DF2": 2.0, "RPBE": 2.0}, "outcome": "In r²SCAN+rVV10 the cell's moment is 4 μB at the upper landing and 0 at the top, so the barrier assumes that the spin changes freely on the way.", "energies": {"barrier_from_above_eV": {"r²SCAN+rVV10": 3.55, "HSE06+rVV10": 3.14, "rev-vdW-DF2": 3.48, "RPBE": 3.91}, "binding_energy_eV": {"r²SCAN+rVV10": 2.22, "HSE06+rVV10": 2.35, "rev-vdW-DF2": 2.5, "RPBE": 1.76}, "top_over_the_free_atom_eV": {"r²SCAN+rVV10": 1.32, "HSE06+rVV10": 0.79, "rev-vdW-DF2": 0.98, "RPBE": 2.16}, "deepest_minimum_over_the_solid_metal_eV": {"r²SCAN+rVV10": 3.73}, "top_over_the_solid_metal_eV": {"r²SCAN+rVV10": 7.28}}, "agreement": {"barrier_from_above": "The 4 functionals span 0.77 eV (22% of r²SCAN+rVV10's value), and agree on the sign.", "binding_energy": "The 4 functionals span 0.74 eV (33% of r²SCAN+rVV10's value), and agree on the sign.", "top_over_the_free_atom": "The 4 functionals span 1.37 eV (104% of r²SCAN+rVV10's value), and agree on the sign."}, "rates": {"about": "log₁₀ of the passages a second of an atom at the upper landing, by Arrhenius's law with an assumed, and not calculated, attempt frequency of 10¹³ per second. It leaves out getting away on the far side, and the atom's leaving by easier ways.", "at_100_C": {"r²SCAN+rVV10": -34.9, "HSE06+rVV10": -29.4, "rev-vdW-DF2": -34.0, "RPBE": -39.8, "spread_in_decades": 10.4}, "at_400_C": {"r²SCAN+rVV10": -13.6, "HSE06+rVV10": -10.5, "rev-vdW-DF2": -13.1, "RPBE": -16.3, "spread_in_decades": 5.8}}, "landing_from_above": {"height_A": 3.21, "nearest_neighbours_A": {"S": [2.48, 2.48, 2.55], "W": [3.21]}, "guest_hirshfeld_moment_muB": 2.11, "guest_bader_charge_e": 1.09, "largest_move_of_a_sheet_atom_A": 0.13, "cell_moment_muB": {"r²SCAN+rVV10": 4.0, "HSE06+rVV10": 4.0, "rev-vdW-DF2": 4.0, "RPBE": 4.0}, "highest_filled_and_lowest_empty_level_from_the_upper_vacuum_eV": {"r²SCAN+rVV10": [-3.92, -3.57], "HSE06+rVV10": [-3.97, -3.4]}}, "top_of_the_path": {"height_A": 0.79, "nearest_neighbours_A": {"S": [2.34, 2.45, 2.51, 2.82, 2.94], "W": [2.55, 2.67, 3.07, 3.15]}, "guest_hirshfeld_moment_muB": 0.1, "guest_bader_charge_e": 1.6, "sheet_bonds_opened": ["S–W from 2.41 to 4.72 Å", "S–W from 2.41 to 3.56 Å"], "sheet_bonds_made": ["S–W from 3.98 to 2.52 Å", "S–W from 3.98 to 2.60 Å"], "largest_move_of_a_sheet_atom_A": 1.5, "cell_moment_muB": {"r²SCAN+rVV10": 0.0, "HSE06+rVV10": 2.0, "rev-vdW-DF2": 0.0, "RPBE": 0.0}, "highest_filled_and_lowest_empty_level_from_the_upper_vacuum_eV": {"r²SCAN+rVV10": [-5.04, -4.62], "HSE06+rVV10": [-5.31, -4.5]}, "energy_of_bending_the_sheet_alone_eV": 8.95}, "path": {"about": "From above to below, in r²SCAN+rVV10, without the finer mesh. Energies count from the landing from above, and the images' include the smearing's entropy.", "steps": [{"minimum_eV": 0.0, "height_A": 3.21, "nearest_neighbours_A": {"S": [2.48, 2.48, 2.55], "W": [3.21]}}, {"hop": "climbed", "top_eV": 3.44, "images_height_A": [3.21, 3.34, 2.69, 2.48, 1.81, 1.37, 0.79, 0.28, -0.0], "images_eV": [0.0, 0.48, 0.45, 0.87, 1.61, 2.0, 3.44, 3.08, 2.72], "images_cell_moment_muB": [4.0, 4.0, 2.0, 2.0, 0.0, 0.0, 0.0, 0.0, 0.0]}, {"minimum_eV": 2.72, "height_A": -0.0, "nearest_neighbours_A": {"S": [2.39, 2.39, 2.79, 2.79, 2.8, 2.8], "W": [2.44, 2.84, 2.84, 3.27, 3.27]}}, {"hop": "a copy of another by symmetry", "top_eV": 3.44, "images_height_A": [0.0, -0.28, -0.79, -1.37, -1.81, -2.48, -2.69, -3.34, -3.21], "images_eV": [2.72, 3.08, 3.44, 2.0, 1.61, 0.87, 0.45, 0.48, 0.0], "images_cell_moment_muB": [0.0, 0.0, 0.0, 0.0, 0.0, 2.0, 2.0, 4.0, 4.0]}, {"minimum_eV": 0.0, "height_A": -3.21, "nearest_neighbours_A": {"S": [2.48, 2.48, 2.55], "W": [3.21]}}]}, "structures": {"about": "Cartesian positions in Å, from r²SCAN+rVV10, of the guest and of 24 of the sheet's atoms about its way.", "cell": [[14.265, 8.236, 0.0], [-14.265, 8.236, 0.0], [0.0, 0.0, 17.0]], "empty": ["W 3.17 1.83 0.00", "S -3.17 3.66 1.56", "S -3.17 3.66 -1.56", "W 0.00 1.83 0.00", "S 1.59 0.92 1.56", "S 1.59 0.92 -1.56", "W -1.58 4.58 0.00", "S 0.00 3.66 1.56", "S 0.00 3.66 -1.56", "W 1.59 4.58 0.00", "S 3.17 3.66 1.56", "S 3.17 3.66 -1.56", "W -1.58 -0.92 0.00", "S 0.00 -1.83 1.56", "S 0.00 -1.83 -1.56", "W 1.59 -0.92 0.00", "S 3.17 -1.83 1.56", "S -3.17 -1.83 1.56", "S -3.17 -1.83 -1.56", "S -4.76 0.92 1.56", "S -4.76 0.92 -1.56", "W -3.17 1.83 0.00", "S -1.58 0.92 1.56", "S -1.58 0.92 -1.56"], "landing_from_above": ["Zr -0.07 1.88 3.26", "W 3.17 1.86 0.01", "S -3.17 3.66 1.59", "S -3.16 3.66 -1.55", "W -0.03 1.85 0.05", "S 1.61 0.90 1.61", "S 1.56 0.93 -1.52", "W -1.59 4.58 0.02", "S 0.02 3.75 1.65", "S 0.00 3.65 -1.53", "W 1.61 4.59 0.00", "S 3.19 3.68 1.58", "S 3.18 3.66 -1.57", "W -1.58 -0.95 -0.01", "S -0.01 -1.86 1.57", "S 0.00 -1.84 -1.57", "W 1.56 -0.94 0.00", "S 3.17 -1.84 1.56", "S -3.18 -1.85 1.56", "S -3.17 -1.83 -1.57", "S -4.77 0.91 1.57", "S -4.74 0.92 -1.56", "W -3.17 1.83 0.02", "S -1.65 0.85 1.64", "S -1.57 0.92 -1.53"], "top_of_the_path": ["Zr -0.94 1.92 0.97", "W 3.53 1.55 -0.06", "S -3.08 3.62 1.66", "S -3.15 3.54 -1.40", "W 1.30 2.58 -0.07", "S 1.73 0.87 1.61", "S 1.74 0.81 -1.59", "W -1.59 4.77 0.03", "S 0.14 4.10 1.60", "S -0.02 3.86 -1.59", "W 1.60 5.03 -0.12", "S 3.09 3.60 1.39", "S 3.12 3.60 -1.62", "W -1.71 -1.05 0.23", "S 0.02 -1.89 1.67", "S -0.09 -1.76 -1.44", "W 1.59 -0.98 0.06", "S 3.23 -1.87 1.58", "S -3.37 -2.02 1.63", "S -3.20 -1.82 -1.48", "S -5.07 0.77 1.70", "S -4.86 0.84 -1.54", "W -3.49 1.66 0.21", "S -2.21 0.42 2.23", "S -1.66 0.91 -1.13"]}, "run_times": ["relaxation with r²SCAN+rVV10 in our DFT code (3 atoms): 5 s on 8 vCPUs (AMD EPYC).", "starting structures, relaxed by the learned potential PET-MAD-S 1.6 (81 atoms): 47 s on 4 vCPUs (AMD EPYC).", "r²SCAN+rVV10 relaxations in our DFT code, with searches for lower electronic states, 7 runs (81 to 82 atoms): 54 to 731 s each on 16 vCPUs (AMD EPYC).", "a search for resting places and paths, by the learned potential PET-MAD-S 1.6 (82 atoms): 3,000 s on 8 vCPUs (AMD EPYC).", "r²SCAN+rVV10 climbing elastic band in our DFT code, with a search for lower electronic states at its top (82 atoms): 1,491 s on 16 vCPUs (AMD EPYC).", "single points in our DFT code, with searches for lower electronic states, by r²SCAN+rVV10, rev-vdW-DF2, RPBE, 4 runs (1 to 82 atoms): 140 to 865 s each on 16 vCPUs (AMD EPYC, Intel Xeon).", "HSE06+rVV10 single point in our DFT code, started from r²SCAN+rVV10's, with searches for lower electronic states, 4 runs (1 to 82 atoms): 22 to 31 s each on one H200.", "single points in our DFT code, with searches for lower electronic states, by r²SCAN+rVV10 (81 atoms): 205 s on 16 vCPUs (AMD EPYC).", "r²SCAN+rVV10 single points of the free atom in our DFT code, from 2 starts of its spin, with searches for lower electronic states (1 atoms): 160 s on 8 vCPUs (Intel Xeon).", "rev-vdW-DF2 single points of the free atom in our DFT code, from 2 starts of its spin, with searches for lower electronic states (1 atoms): 64 s on 8 vCPUs (AMD EPYC).", "RPBE single points of the free atom in our DFT code, from 2 starts of its spin, with searches for lower electronic states (1 atoms): 135 s on 8 vCPUs (Intel Xeon).", "HSE06+rVV10 single points of the free atom in our DFT code, from 2 starts of its spin, with searches for lower electronic states (1 atoms): 110 s on 8 vCPUs (AMD EPYC).", "r²SCAN+rVV10 relaxation of the solid metal in our DFT code (2 atoms): 32 s on 8 vCPUs (Intel Xeon)."]}